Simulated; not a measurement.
{"formula": "As2S3O12", "space_group": "P2_1/c", "property": "infrared spectrum", "method": {"name": "r²SCAN+rVV10, from the harmonic vibrations at Γ and the Born charges, with the response to a field in r²SCAN", "program": "dft", "known_error": "In our tests of r²SCAN on 200 measured infrared and Raman lines of 41 crystals, half of the frequencies were within 1.6% and nine in ten within 7%, soft ones worst, but no intensity was compared with a measurement."}, "notes": ["By symmetry, the optical modes are 51Ag + 51Bg, seen in Raman spectra alone; and 50Au + 49Bu, seen in infrared spectra alone.", "Only a few kinds of bond are examined in naming a mode's motion, so it may also stretch others.", "The lines are at their harmonic, transverse frequencies. Stability away from Γ wasn't calculated. Intensities are areas, averaged over directions and for a mole of the formula as it's written. A relative one has the largest as 100, and is null where symmetry forbids the line. Brackets give the direction of the field that is absorbed. Only the main shares of the kinetic energy are given.", "The remaining notes are on the crystal's structure and ground state.", "The gap in r²SCAN+rVV10 is typically 20 to 30% too narrow, by our tests."], "caution": "Some of these results are doubtful; see the notes after them.", "structure": {"cell": {"a": 9.371, "b": 5.201, "c": 19.01, "beta": 89.76}, "sites": [["As", "4e", 0.1251, 0.1803, 0.3686], ["As", "4e", 0.3718, 0.2517, 0.1288], ["S", "4e", 0.1424, 0.5805, 0.6842], ["S", "4e", 0.1969, 0.0501, 0.5139], ["S", "4e", 0.4209, 0.1448, 0.8489], ["O", "4e", -0.0004, 0.5552, 0.6424], ["O", "4e", 0.1081, 0.0531, 0.5761], ["O", "4e", 0.1417, 0.2371, 0.9635], ["O", "4e", 0.156, 0.6676, 0.2125], ["O", "4e", 0.1511, 0.1382, 0.2303], ["O", "4e", 0.2174, 0.6831, 0.9761], ["O", "4e", 0.2624, 0.0709, 0.8454], ["O", "4e", 0.253, 0.5414, 0.6241], ["O", "4e", 0.3449, 0.1633, 0.5359], ["O", "4e", 0.4282, 0.1001, 0.3789], ["O", "4e", 0.4912, 0.095, 0.7833], ["O", "4e", 0.4793, 0.5521, 0.4037]], "relaxed_in": "r²SCAN+rVV10", "starting_structure": "a measured one from the Crystallography Open Database"}, "values": {"infrared_active_lines": 99, "strongest_line_cm-1": 809, "its_intensity_km_per_mol": 2994, "total_intensity_km_per_mol": 12263, "highest_polar_longitudinal_frequency_cm-1": 1397, "lines": [{"frequency_cm-1": 19, "symmetry": "Au (∥ b)", "relative_intensity": 0, "raman_active": false, "kinetic_energy": "O 46%, As 33%, S 21%", "motion": "shifts SO₄ groups"}, {"frequency_cm-1": 24, "symmetry": "Ag", "relative_intensity": null, "raman_active": true, "kinetic_energy": "O 47%, As 33%, S 21%", "motion": "shifts SO₄ groups"}, {"frequency_cm-1": 25, "symmetry": "Bu (⊥ b)", "relative_intensity": 0, "raman_active": false, "kinetic_energy": "O 46%, As 32%, S 22%", "motion": "shifts SO₄ groups"}, {"frequency_cm-1": 31, "symmetry": "Bg", "relative_intensity": null, "raman_active": true, "kinetic_energy": "O 55%, As 27%, S 17%"}, {"frequency_cm-1": 36, "symmetry": "Ag", "relative_intensity": null, "raman_active": true, "kinetic_energy": "O 58%, As 25%, S 17%"}, {"frequency_cm-1": 39, "symmetry": "Bg", "relative_intensity": null, "raman_active": true, "kinetic_energy": "O 47%, As 36%, S 17%"}, {"frequency_cm-1": 50, "symmetry": "Bg", "relative_intensity": null, "raman_active": true, "kinetic_energy": "O 51%, As 32%, S 17%"}, {"frequency_cm-1": 52, "symmetry": "Au (∥ b)", "relative_intensity": 0, "raman_active": false, "kinetic_energy": "O 66%, S 22%", "motion": "shifts SO₄ groups"}, {"frequency_cm-1": 55, "symmetry": "Au (∥ b)", "relative_intensity": 0, "raman_active": false, "kinetic_energy": "O 48%, As 33%, S 18%", "motion": "shifts SO₄ groups"}, {"frequency_cm-1": 60, "symmetry": "Ag", "relative_intensity": null, "raman_active": true, "kinetic_energy": "O 49%, As 41%"}, {"frequency_cm-1": 61, "symmetry": "Bu (⊥ b)", "relative_intensity": 0, "raman_active": false, "kinetic_energy": "O 67%, S 19%"}, {"frequency_cm-1": 62, "symmetry": "Ag", "relative_intensity": null, "raman_active": true, "kinetic_energy": "O 66%, S 25%", "motion": "shifts SO₄ groups"}, {"frequency_cm-1": 65, "symmetry": "Bg", "relative_intensity": null, "raman_active": true, "kinetic_energy": "O 61%, S 24%", "motion": "shifts SO₄ groups"}, {"frequency_cm-1": 73, "symmetry": "Ag", "relative_intensity": null, "raman_active": true, "kinetic_energy": "O 59%, S 25%, As 16%", "motion": "shifts SO₄ groups"}, {"frequency_cm-1": 73, "symmetry": "Bg", "relative_intensity": null, "raman_active": true, "kinetic_energy": "O 60%, S 21%, As 18%", "motion": "shifts SO₄ groups"}, {"frequency_cm-1": 73, "symmetry": "Bu (⊥ b)", "relative_intensity": 0, "raman_active": false, "kinetic_energy": "O 71%, As 16%"}, {"frequency_cm-1": 75, "symmetry": "Au (∥ b)", "relative_intensity": 0, "raman_active": false, "kinetic_energy": "O 60%, As 35%"}, {"frequency_cm-1": 79, "symmetry": "Ag", "relative_intensity": null, "raman_active": true, "kinetic_energy": "O 66%, S 21%"}, {"frequency_cm-1": 80, "symmetry": "Au (∥ b)", "relative_intensity": 0, "raman_active": false, "kinetic_energy": "O 70%, S 21%", "motion": "shifts SO₄ groups"}, {"frequency_cm-1": 85, "symmetry": "Bg", "relative_intensity": null, "raman_active": true, "kinetic_energy": "O 59%, S 25%, As 16%", "motion": "shifts SO₄ groups"}, {"frequency_cm-1": 89, "symmetry": "Ag", "relative_intensity": null, "raman_active": true, "kinetic_energy": "As 48%, O 47%"}, {"frequency_cm-1": 91, "symmetry": "Bu (⊥ b)", "relative_intensity": 2, "raman_active": false, "kinetic_energy": "O 60%, As 25%, S 16%"}, {"frequency_cm-1": 93, "symmetry": "Au (∥ b)", "relative_intensity": 0, "raman_active": false, "kinetic_energy": "O 68%, As 17%"}, {"frequency_cm-1": 94, "symmetry": "Bg", "relative_intensity": null, "raman_active": true, "kinetic_energy": "O 53%, As 41%"}, {"frequency_cm-1": 95, "symmetry": "Ag", "relative_intensity": null, "raman_active": true, "kinetic_energy": "O 69%, As 19%"}, {"frequency_cm-1": 101, "symmetry": "Bu (⊥ b)", "relative_intensity": 0, "raman_active": false, "kinetic_energy": "O 62%, As 26%"}, {"frequency_cm-1": 102, "symmetry": "Au (∥ b)", "relative_intensity": 0, "raman_active": false, "kinetic_energy": "O 60%, As 30%"}, {"frequency_cm-1": 110, "symmetry": "Bu (⊥ b)", "relative_intensity": 2, "raman_active": false, "kinetic_energy": "O 61%, As 30%"}, {"frequency_cm-1": 111, "symmetry": "Ag", "relative_intensity": null, "raman_active": true, "kinetic_energy": "O 75%", "motion": "turns SO₄ groups"}, {"frequency_cm-1": 113, "symmetry": "Bg", "relative_intensity": null, "raman_active": true, "kinetic_energy": "O 67%, As 22%"}, {"frequency_cm-1": 118, "symmetry": "Au (∥ b)", "relative_intensity": 0, "raman_active": false, "kinetic_energy": "O 80%", "motion": "turns SO₄ groups"}, {"frequency_cm-1": 121, "symmetry": "Bg", "relative_intensity": null, "raman_active": true, "kinetic_energy": "O 63%, As 29%"}, {"frequency_cm-1": 127, "symmetry": "Bu (⊥ b)", "relative_intensity": 0, "raman_active": false, "kinetic_energy": "O 79%, S 18%"}, {"frequency_cm-1": 128, "symmetry": "Bg", "relative_intensity": null, "raman_active": true, "kinetic_energy": "O 65%, S 19%, As 17%"}, {"frequency_cm-1": 129, "symmetry": "Au (∥ b)", "relative_intensity": 0, "raman_active": false, "kinetic_energy": "O 69%, S 25%", "motion": "shifts SO₄ groups"}, {"frequency_cm-1": 131, "symmetry": "Ag", "relative_intensity": null, "raman_active": true, "kinetic_energy": "O 70%, As 19%"}, {"frequency_cm-1": 133, "symmetry": "Bu (⊥ b)", "relative_intensity": 0, "raman_active": false, "kinetic_energy": "O 61%, As 23%, S 16%"}, {"frequency_cm-1": 138, "symmetry": "Ag", "relative_intensity": null, "raman_active": true, "kinetic_energy": "O 64%, As 22%"}, {"frequency_cm-1": 139, "symmetry": "Au (∥ b)", "relative_intensity": 1, "raman_active": false, "kinetic_energy": "O 67%, As 20%"}, {"frequency_cm-1": 140, "symmetry": "Bu (⊥ b)", "relative_intensity": 1, "raman_active": false, "kinetic_energy": "O 69%, As 20%"}, {"frequency_cm-1": 141, "symmetry": "Bg", "relative_intensity": null, "raman_active": true, "kinetic_energy": "O 83%", "motion": "turns SO₄ groups"}, {"frequency_cm-1": 146, "symmetry": "Bu (⊥ b)", "relative_intensity": 3, "raman_active": false, "kinetic_energy": "O 72%, As 16%"}, {"frequency_cm-1": 146, "symmetry": "Bg", "relative_intensity": null, "raman_active": true, "kinetic_energy": "O 64%, As 25%"}, {"frequency_cm-1": 146, "symmetry": "Au (∥ b)", "relative_intensity": 0, "raman_active": false, "kinetic_energy": "O 75%, As 19%", "motion": "turns SO₄ groups"}, {"frequency_cm-1": 147, "symmetry": "Ag", "relative_intensity": null, "raman_active": true, "kinetic_energy": "O 61%, As 32%"}, {"frequency_cm-1": 149, "symmetry": "Ag", "relative_intensity": null, "raman_active": true, "kinetic_energy": "O 71%, S 16%"}, {"frequency_cm-1": 158, "symmetry": "Au (∥ b)", "relative_intensity": 0, "raman_active": false, "kinetic_energy": "O 58%, As 31%"}, {"frequency_cm-1": 162, "symmetry": "Bg", "relative_intensity": null, "raman_active": true, "kinetic_energy": "O 66%, As 23%"}, {"frequency_cm-1": 163, "symmetry": "Bu (⊥ b)", "relative_intensity": 4, "raman_active": false, "kinetic_energy": "O 52%, As 33%, S 15%"}, {"frequency_cm-1": 164, "symmetry": "Au (∥ b)", "relative_intensity": 0, "raman_active": false, "kinetic_energy": "O 69%, As 19%"}, {"frequency_cm-1": 166, "symmetry": "Ag", "relative_intensity": null, "raman_active": true, "kinetic_energy": "O 74%, As 16%"}, {"frequency_cm-1": 168, "symmetry": "Au (∥ b)", "relative_intensity": 0, "raman_active": false, "kinetic_energy": "O 71%, S 16%"}, {"frequency_cm-1": 170, "symmetry": "Bu (⊥ b)", "relative_intensity": 0, "raman_active": false, "kinetic_energy": "O 67%, As 24%"}, {"frequency_cm-1": 173, "symmetry": "Bg", "relative_intensity": null, "raman_active": true, "kinetic_energy": "O 67%, As 25%"}, {"frequency_cm-1": 179, "symmetry": "Ag", "relative_intensity": null, "raman_active": true, "kinetic_energy": "O 71%, S 18%"}, {"frequency_cm-1": 180, "symmetry": "Bu (⊥ b)", "relative_intensity": 3, "raman_active": false, "kinetic_energy": "O 75%"}, {"frequency_cm-1": 184, "symmetry": "Bg", "relative_intensity": null, "raman_active": true, "kinetic_energy": "O 78%"}, {"frequency_cm-1": 190, "symmetry": "Bu (⊥ b)", "relative_intensity": 0, "raman_active": false, "kinetic_energy": "O 75%"}, {"frequency_cm-1": 192, "symmetry": "Au (∥ b)", "relative_intensity": 0, "raman_active": false, "kinetic_energy": "O 76%"}, {"frequency_cm-1": 194, "symmetry": "Ag", "relative_intensity": null, "raman_active": true, "kinetic_energy": "O 81%"}, {"frequency_cm-1": 195, "symmetry": "Bg", "relative_intensity": null, "raman_active": true, "kinetic_energy": "O 78%, S 15%"}, {"frequency_cm-1": 211, "symmetry": "Au (∥ b)", "relative_intensity": 1, "raman_active": false, "kinetic_energy": "O 61%, As 21%, S 17%"}, {"frequency_cm-1": 212, "symmetry": "Bu (⊥ b)", "relative_intensity": 0, "raman_active": false, "kinetic_energy": "O 67%, As 17%, S 16%"}, {"frequency_cm-1": 215, "symmetry": "Ag", "relative_intensity": null, "raman_active": true, "kinetic_energy": "O 64%, S 18%, As 18%"}, {"frequency_cm-1": 219, "symmetry": "Bg", "relative_intensity": null, "raman_active": true, "kinetic_energy": "O 70%, S 19%"}, {"frequency_cm-1": 222, "symmetry": "Ag", "relative_intensity": null, "raman_active": true, "kinetic_energy": "O 81%"}, {"frequency_cm-1": 225, "symmetry": "Bg", "relative_intensity": null, "raman_active": true, "kinetic_energy": "O 78%"}, {"frequency_cm-1": 226, "symmetry": "Au (∥ b)", "relative_intensity": 1, "raman_active": false, "kinetic_energy": "O 79%"}, {"frequency_cm-1": 226, "symmetry": "Bu (⊥ b)", "relative_intensity": 0, "raman_active": false, "kinetic_energy": "O 78%"}, {"frequency_cm-1": 250, "symmetry": "Ag", "relative_intensity": null, "raman_active": true, "kinetic_energy": "As 51%, O 46%"}, {"frequency_cm-1": 250, "symmetry": "Au (∥ b)", "relative_intensity": 0, "raman_active": false, "kinetic_energy": "O 51%, As 47%"}, {"frequency_cm-1": 256, "symmetry": "Bg", "relative_intensity": null, "raman_active": true, "kinetic_energy": "O 55%, As 44%"}, {"frequency_cm-1": 256, "symmetry": "Bu (⊥ b)", "relative_intensity": 0, "raman_active": false, "kinetic_energy": "O 53%, As 46%"}, {"frequency_cm-1": 259, "symmetry": "Ag", "relative_intensity": null, "raman_active": true, "kinetic_energy": "O 54%, As 42%"}, {"frequency_cm-1": 266, "symmetry": "Bg", "relative_intensity": null, "raman_active": true, "kinetic_energy": "O 52%, As 44%"}, {"frequency_cm-1": 269, "symmetry": "Bu (⊥ b)", "relative_intensity": 2, "raman_active": false, "kinetic_energy": "O 63%, As 35%"}, {"frequency_cm-1": 274, "symmetry": "Au (∥ b)", "relative_intensity": 0, "raman_active": false, "kinetic_energy": "O 56%, As 43%"}, {"frequency_cm-1": 277, "symmetry": "Bu (⊥ b)", "relative_intensity": 0, "raman_active": false, "kinetic_energy": "O 62%, As 37%"}, {"frequency_cm-1": 277, "symmetry": "Au (∥ b)", "relative_intensity": 0, "raman_active": false, "kinetic_energy": "O 59%, As 40%"}, {"frequency_cm-1": 280, "symmetry": "Bg", "relative_intensity": null, "raman_active": true, "kinetic_energy": "O 56%, As 44%"}, {"frequency_cm-1": 281, "symmetry": "Ag", "relative_intensity": null, "raman_active": true, "kinetic_energy": "O 54%, As 45%"}, {"frequency_cm-1": 344, "symmetry": "Bg", "relative_intensity": null, "raman_active": true, "kinetic_energy": "O 68%, As 20%"}, {"frequency_cm-1": 346, "symmetry": "Ag", "relative_intensity": null, "raman_active": true, "kinetic_energy": "O 68%, As 19%"}, {"frequency_cm-1": 346, "symmetry": "Bu (⊥ b)", "relative_intensity": 18, "raman_active": false, "kinetic_energy": "O 70%, As 16%"}, {"frequency_cm-1": 353, "symmetry": "Au (∥ b)", "relative_intensity": 0, "raman_active": false, "kinetic_energy": "O 71%, As 17%"}, {"frequency_cm-1": 355, "symmetry": "Bg", "relative_intensity": null, "raman_active": true, "kinetic_energy": "O 77%"}, {"frequency_cm-1": 356, "symmetry": "Ag", "relative_intensity": null, "raman_active": true, "kinetic_energy": "O 78%"}, {"frequency_cm-1": 368, "symmetry": "Bu (⊥ b)", "relative_intensity": 8, "raman_active": false, "kinetic_energy": "O 87%", "motion": "bends SO₄ groups"}, {"frequency_cm-1": 372, "symmetry": "Au (∥ b)", "relative_intensity": 0, "raman_active": false, "kinetic_energy": "O 93%", "motion": "bends SO₄ groups"}, {"frequency_cm-1": 374, "symmetry": "Bg", "relative_intensity": null, "raman_active": true, "kinetic_energy": "O 94%", "motion": "bends SO₄ groups"}, {"frequency_cm-1": 374, "symmetry": "Ag", "relative_intensity": null, "raman_active": true, "kinetic_energy": "O 92%", "motion": "bends SO₄ groups"}, {"frequency_cm-1": 375, "symmetry": "Au (∥ b)", "relative_intensity": 1, "raman_active": false, "kinetic_energy": "O 90%", "motion": "bends SO₄ groups"}, {"frequency_cm-1": 377, "symmetry": "Ag", "relative_intensity": null, "raman_active": true, "kinetic_energy": "O 94%", "motion": "bends SO₄ groups"}, {"frequency_cm-1": 377, "symmetry": "Bu (⊥ b)", "relative_intensity": 4, "raman_active": false, "kinetic_energy": "O 89%", "motion": "bends SO₄ groups"}, {"frequency_cm-1": 378, "symmetry": "Bg", "relative_intensity": null, "raman_active": true, "kinetic_energy": "O 97%", "motion": "bends SO₄ groups"}, {"frequency_cm-1": 381, "symmetry": "Ag", "relative_intensity": null, "raman_active": true, "kinetic_energy": "O 98%", "motion": "bends SO₄ groups"}, {"frequency_cm-1": 383, "symmetry": "Au (∥ b)", "relative_intensity": 0, "raman_active": false, "kinetic_energy": "O 98%", "motion": "bends SO₄ groups"}, {"frequency_cm-1": 384, "symmetry": "Bu (⊥ b)", "relative_intensity": 3, "raman_active": false, "kinetic_energy": "O 93%", "motion": "bends SO₄ groups"}, {"frequency_cm-1": 386, "symmetry": "Bg", "relative_intensity": null, "raman_active": true, "kinetic_energy": "O 98%", "motion": "bends SO₄ groups"}, {"frequency_cm-1": 389, "symmetry": "Bu (⊥ b)", "relative_intensity": 8, "raman_active": false, "kinetic_energy": "O 85%", "motion": "bends SO₄ groups"}, {"frequency_cm-1": 397, "symmetry": "Au (∥ b)", "relative_intensity": 3, "raman_active": false, "kinetic_energy": "O 75%"}, {"frequency_cm-1": 399, "symmetry": "Bu (⊥ b)", "relative_intensity": 0, "raman_active": false, "kinetic_energy": "O 74%"}, {"frequency_cm-1": 404, "symmetry": "Au (∥ b)", "relative_intensity": 0, "raman_active": false, "kinetic_energy": "O 61%, As 22%, S 16%"}, {"frequency_cm-1": 410, "symmetry": "Ag", "relative_intensity": null, "raman_active": true, "kinetic_energy": "O 66%, As 19%, S 15%"}, {"frequency_cm-1": 411, "symmetry": "Bg", "relative_intensity": null, "raman_active": true, "kinetic_energy": "O 64%, As 19%, S 17%"}, {"frequency_cm-1": 509, "symmetry": "Bu (⊥ b)", "relative_intensity": 1, "raman_active": false, "kinetic_energy": "O 89%", "motion": "bends SO₄ groups"}, {"frequency_cm-1": 510, "symmetry": "Au (∥ b)", "relative_intensity": 1, "raman_active": false, "kinetic_energy": "O 90%", "motion": "bends SO₄ groups"}, {"frequency_cm-1": 511, "symmetry": "Ag", "relative_intensity": null, "raman_active": true, "kinetic_energy": "O 90%", "motion": "bends SO₄ groups"}, {"frequency_cm-1": 513, "symmetry": "Bg", "relative_intensity": null, "raman_active": true, "kinetic_energy": "O 90%", "motion": "bends SO₄ groups"}, {"frequency_cm-1": 518, "symmetry": "Au (∥ b)", "relative_intensity": 2, "raman_active": false, "kinetic_energy": "O 85%", "motion": "bends SO₄ groups"}, {"frequency_cm-1": 518, "symmetry": "Ag", "relative_intensity": null, "raman_active": true, "kinetic_energy": "O 88%", "motion": "bends SO₄ groups"}, {"frequency_cm-1": 520, "symmetry": "Bg", "relative_intensity": null, "raman_active": true, "kinetic_energy": "O 87%", "motion": "bends SO₄ groups"}, {"frequency_cm-1": 521, "symmetry": "Bu (⊥ b)", "relative_intensity": 1, "raman_active": false, "kinetic_energy": "O 86%", "motion": "bends SO₄ groups"}, {"frequency_cm-1": 526, "symmetry": "Au (∥ b)", "relative_intensity": 0, "raman_active": false, "kinetic_energy": "O 86%", "motion": "bends SO₄ groups"}, {"frequency_cm-1": 527, "symmetry": "Bu (⊥ b)", "relative_intensity": 3, "raman_active": false, "kinetic_energy": "O 85%", "motion": "bends SO₄ groups"}, {"frequency_cm-1": 530, "symmetry": "Ag", "relative_intensity": null, "raman_active": true, "kinetic_energy": "O 83%, S 15%", "motion": "bends SO₄ groups"}, {"frequency_cm-1": 537, "symmetry": "Bg", "relative_intensity": null, "raman_active": true, "kinetic_energy": "O 85%", "motion": "bends SO₄ groups"}, {"frequency_cm-1": 590, "symmetry": "Bu (⊥ b)", "relative_intensity": 2, "raman_active": false, "kinetic_energy": "O 66%, S 32%", "motion": "bends SO₄ groups"}, {"frequency_cm-1": 591, "symmetry": "Bg", "relative_intensity": null, "raman_active": true, "kinetic_energy": "O 67%, S 31%", "motion": "bends SO₄ groups"}, {"frequency_cm-1": 592, "symmetry": "Au (∥ b)", "relative_intensity": 0, "raman_active": false, "kinetic_energy": "O 70%, S 28%", "motion": "bends SO₄ groups"}, {"frequency_cm-1": 592, "symmetry": "Ag", "relative_intensity": null, "raman_active": true, "kinetic_energy": "O 68%, S 31%", "motion": "bends SO₄ groups"}, {"frequency_cm-1": 593, "symmetry": "Bu (⊥ b)", "relative_intensity": 1, "raman_active": false, "kinetic_energy": "O 69%, S 29%", "motion": "bends SO₄ groups"}, {"frequency_cm-1": 593, "symmetry": "Au (∥ b)", "relative_intensity": 0, "raman_active": false, "kinetic_energy": "O 67%, S 31%", "motion": "bends SO₄ groups"}, {"frequency_cm-1": 598, "symmetry": "Ag", "relative_intensity": null, "raman_active": true, "kinetic_energy": "O 71%, S 27%", "motion": "bends SO₄ groups"}, {"frequency_cm-1": 598, "symmetry": "Bg", "relative_intensity": null, "raman_active": true, "kinetic_energy": "O 71%, S 27%", "motion": "bends SO₄ groups"}, {"frequency_cm-1": 605, "symmetry": "Au (∥ b)", "relative_intensity": 0, "raman_active": false, "kinetic_energy": "O 70%, S 28%", "motion": "bends SO₄ groups"}, {"frequency_cm-1": 607, "symmetry": "Bu (⊥ b)", "relative_intensity": 1, "raman_active": false, "kinetic_energy": "O 71%, S 27%", "motion": "bends SO₄ groups"}, {"frequency_cm-1": 609, "symmetry": "Ag", "relative_intensity": null, "raman_active": true, "kinetic_energy": "O 71%, S 28%", "motion": "bends SO₄ groups"}, {"frequency_cm-1": 611, "symmetry": "Bg", "relative_intensity": null, "raman_active": true, "kinetic_energy": "O 72%, S 26%", "motion": "bends SO₄ groups"}, {"frequency_cm-1": 630, "symmetry": "Ag", "relative_intensity": null, "raman_active": true, "kinetic_energy": "O 85%", "motion": "bends SO₄ groups"}, {"frequency_cm-1": 631, "symmetry": "Au (∥ b)", "relative_intensity": 2, "raman_active": false, "kinetic_energy": "O 85%", "motion": "bends SO₄ groups"}, {"frequency_cm-1": 631, "symmetry": "Bu (⊥ b)", "relative_intensity": 13, "raman_active": false, "kinetic_energy": "O 85%", "motion": "bends SO₄ groups"}, {"frequency_cm-1": 631, "symmetry": "Bg", "relative_intensity": null, "raman_active": true, "kinetic_energy": "O 84%", "motion": "bends SO₄ groups"}, {"frequency_cm-1": 634, "symmetry": "Ag", "relative_intensity": null, "raman_active": true, "kinetic_energy": "O 86%", "motion": "bends SO₄ groups"}, {"frequency_cm-1": 635, "symmetry": "Bg", "relative_intensity": null, "raman_active": true, "kinetic_energy": "O 87%", "motion": "bends SO₄ groups"}, {"frequency_cm-1": 642, "symmetry": "Bu (⊥ b)", "relative_intensity": 4, "raman_active": false, "kinetic_energy": "O 84%", "motion": "bends SO₄ groups"}, {"frequency_cm-1": 646, "symmetry": "Au (∥ b)", "relative_intensity": 5, "raman_active": false, "kinetic_energy": "O 84%", "motion": "bends SO₄ groups"}, {"frequency_cm-1": 647, "symmetry": "Ag", "relative_intensity": null, "raman_active": true, "kinetic_energy": "O 79%, S 16%", "motion": "bends SO₄ groups"}, {"frequency_cm-1": 648, "symmetry": "Bg", "relative_intensity": null, "raman_active": true, "kinetic_energy": "O 80%, S 16%", "motion": "bends SO₄ groups"}, {"frequency_cm-1": 653, "symmetry": "Bu (⊥ b)", "relative_intensity": 4, "raman_active": false, "kinetic_energy": "O 82%", "motion": "bends SO₄ groups"}, {"frequency_cm-1": 656, "symmetry": "Au (∥ b)", "relative_intensity": 0, "raman_active": false, "kinetic_energy": "O 77%, S 18%", "motion": "bends SO₄ groups"}, {"frequency_cm-1": 658, "symmetry": "Bg", "relative_intensity": null, "raman_active": true, "kinetic_energy": "O 80%, S 15%", "motion": "bends SO₄ groups"}, {"frequency_cm-1": 658, "symmetry": "Ag", "relative_intensity": null, "raman_active": true, "kinetic_energy": "O 80%, S 16%", "motion": "bends SO₄ groups"}, {"frequency_cm-1": 663, "symmetry": "Bu (⊥ b)", "relative_intensity": 3, "raman_active": false, "kinetic_energy": "O 80%", "motion": "bends SO₄ groups"}, {"frequency_cm-1": 666, "symmetry": "Au (∥ b)", "relative_intensity": 0, "raman_active": false, "kinetic_energy": "O 81%", "motion": "bends SO₄ groups"}, {"frequency_cm-1": 675, "symmetry": "Bu (⊥ b)", "relative_intensity": 2, "raman_active": false, "kinetic_energy": "O 77%", "motion": "bends SO₄ groups"}, {"frequency_cm-1": 675, "symmetry": "Au (∥ b)", "relative_intensity": 7, "raman_active": false, "kinetic_energy": "O 79%", "motion": "bends SO₄ groups"}, {"frequency_cm-1": 677, "symmetry": "Ag", "relative_intensity": null, "raman_active": true, "kinetic_energy": "O 78%", "motion": "bends SO₄ groups"}, {"frequency_cm-1": 678, "symmetry": "Bg", "relative_intensity": null, "raman_active": true, "kinetic_energy": "O 78%", "motion": "bends SO₄ groups"}, {"frequency_cm-1": 682, "symmetry": "Bu (⊥ b)", "relative_intensity": 8, "raman_active": false, "kinetic_energy": "O 82%", "motion": "bends SO₄ groups"}, {"frequency_cm-1": 690, "symmetry": "Au (∥ b)", "relative_intensity": 0, "raman_active": false, "kinetic_energy": "O 83%", "motion": "bends SO₄ groups"}, {"frequency_cm-1": 692, "symmetry": "Bg", "relative_intensity": null, "raman_active": true, "kinetic_energy": "O 82%", "motion": "bends SO₄ groups"}, {"frequency_cm-1": 692, "symmetry": "Ag", "relative_intensity": null, "raman_active": true, "kinetic_energy": "O 82%", "motion": "bends SO₄ groups"}, {"frequency_cm-1": 805, "symmetry": "Ag", "relative_intensity": null, "raman_active": true, "kinetic_energy": "O 57%, S 41%", "motion": "stretches S–O antisymmetrically"}, {"frequency_cm-1": 806, "symmetry": "Bg", "relative_intensity": null, "raman_active": true, "kinetic_energy": "O 57%, S 41%", "motion": "stretches S–O antisymmetrically"}, {"frequency_cm-1": 809, "symmetry": "Bu (⊥ b)", "relative_intensity": 100, "raman_active": false, "kinetic_energy": "O 58%, S 42%", "motion": "stretches S–O antisymmetrically"}, {"frequency_cm-1": 818, "symmetry": "Au (∥ b)", "relative_intensity": 0, "raman_active": false, "kinetic_energy": "O 58%, S 41%", "motion": "stretches S–O antisymmetrically"}, {"frequency_cm-1": 819, "symmetry": "Bg", "relative_intensity": null, "raman_active": true, "kinetic_energy": "O 56%, S 43%", "motion": "stretches S–O antisymmetrically"}, {"frequency_cm-1": 822, "symmetry": "Ag", "relative_intensity": null, "raman_active": true, "kinetic_energy": "O 55%, S 43%", "motion": "stretches S–O antisymmetrically"}, {"frequency_cm-1": 826, "symmetry": "Bu (⊥ b)", "relative_intensity": 22, "raman_active": false, "kinetic_energy": "O 65%, S 34%", "motion": "stretches S–O antisymmetrically"}, {"frequency_cm-1": 849, "symmetry": "Au (∥ b)", "relative_intensity": 19, "raman_active": false, "kinetic_energy": "O 76%, S 23%", "motion": "stretches S–O"}, {"frequency_cm-1": 869, "symmetry": "Bu (⊥ b)", "relative_intensity": 11, "raman_active": false, "kinetic_energy": "O 80%, S 20%", "motion": "stretches S–O"}, {"frequency_cm-1": 877, "symmetry": "Bg", "relative_intensity": null, "raman_active": true, "kinetic_energy": "O 85%", "motion": "stretches S–O"}, {"frequency_cm-1": 877, "symmetry": "Ag", "relative_intensity": null, "raman_active": true, "kinetic_energy": "O 85%", "motion": "stretches S–O"}, {"frequency_cm-1": 882, "symmetry": "Au (∥ b)", "relative_intensity": 1, "raman_active": false, "kinetic_energy": "O 87%", "motion": "stretches S–O"}, {"frequency_cm-1": 883, "symmetry": "Bu (⊥ b)", "relative_intensity": 8, "raman_active": false, "kinetic_energy": "O 87%", "motion": "stretches S–O"}, {"frequency_cm-1": 884, "symmetry": "Bg", "relative_intensity": null, "raman_active": true, "kinetic_energy": "O 87%", "motion": "stretches S–O"}, {"frequency_cm-1": 885, "symmetry": "Ag", "relative_intensity": null, "raman_active": true, "kinetic_energy": "O 86%", "motion": "stretches S–O"}, {"frequency_cm-1": 902, "symmetry": "Au (∥ b)", "relative_intensity": 0, "raman_active": false, "kinetic_energy": "O 77%, S 23%", "motion": "stretches S–O"}, {"frequency_cm-1": 914, "symmetry": "Ag", "relative_intensity": null, "raman_active": true, "kinetic_energy": "O 87%", "motion": "stretches S–O"}, {"frequency_cm-1": 916, "symmetry": "Bu (⊥ b)", "relative_intensity": 4, "raman_active": false, "kinetic_energy": "O 75%, S 24%", "motion": "stretches S–O"}, {"frequency_cm-1": 917, "symmetry": "Bg", "relative_intensity": null, "raman_active": true, "kinetic_energy": "O 86%", "motion": "stretches S–O"}, {"frequency_cm-1": 918, "symmetry": "Au (∥ b)", "relative_intensity": 4, "raman_active": false, "kinetic_energy": "O 73%, S 27%", "motion": "stretches S–O"}, {"frequency_cm-1": 964, "symmetry": "Au (∥ b)", "relative_intensity": 3, "raman_active": false, "kinetic_energy": "O 75%, S 25%", "motion": "stretches S–O"}, {"frequency_cm-1": 969, "symmetry": "Bu (⊥ b)", "relative_intensity": 2, "raman_active": false, "kinetic_energy": "O 76%, S 24%", "motion": "stretches S–O"}, {"frequency_cm-1": 987, "symmetry": "Ag", "relative_intensity": null, "raman_active": true, "kinetic_energy": "O 66%, S 33%", "motion": "stretches S–O antisymmetrically"}, {"frequency_cm-1": 990, "symmetry": "Bg", "relative_intensity": null, "raman_active": true, "kinetic_energy": "O 66%, S 34%", "motion": "stretches S–O antisymmetrically"}, {"frequency_cm-1": 1141, "symmetry": "Bu (⊥ b)", "relative_intensity": 6, "raman_active": false, "kinetic_energy": "O 72%, S 28%", "motion": "stretches S–O antisymmetrically"}, {"frequency_cm-1": 1142, "symmetry": "Bg", "relative_intensity": null, "raman_active": true, "kinetic_energy": "O 72%, S 28%", "motion": "stretches S–O antisymmetrically"}, {"frequency_cm-1": 1147, "symmetry": "Au (∥ b)", "relative_intensity": 7, "raman_active": false, "kinetic_energy": "O 70%, S 29%", "motion": "stretches S–O antisymmetrically"}, {"frequency_cm-1": 1149, "symmetry": "Ag", "relative_intensity": null, "raman_active": true, "kinetic_energy": "O 70%, S 30%", "motion": "stretches S–O antisymmetrically"}, {"frequency_cm-1": 1157, "symmetry": "Bg", "relative_intensity": null, "raman_active": true, "kinetic_energy": "O 72%, S 27%", "motion": "stretches S–O antisymmetrically"}, {"frequency_cm-1": 1159, "symmetry": "Bu (⊥ b)", "relative_intensity": 17, "raman_active": false, "kinetic_energy": "O 73%, S 27%", "motion": "stretches S–O antisymmetrically"}, {"frequency_cm-1": 1159, "symmetry": "Ag", "relative_intensity": null, "raman_active": true, "kinetic_energy": "O 72%, S 28%", "motion": "stretches S–O antisymmetrically"}, {"frequency_cm-1": 1171, "symmetry": "Au (∥ b)", "relative_intensity": 5, "raman_active": false, "kinetic_energy": "O 71%, S 29%", "motion": "stretches S–O antisymmetrically"}, {"frequency_cm-1": 1177, "symmetry": "Ag", "relative_intensity": null, "raman_active": true, "kinetic_energy": "O 71%, S 29%", "motion": "stretches S–O antisymmetrically"}, {"frequency_cm-1": 1181, "symmetry": "Au (∥ b)", "relative_intensity": 5, "raman_active": false, "kinetic_energy": "O 71%, S 29%", "motion": "stretches S–O antisymmetrically"}, {"frequency_cm-1": 1191, "symmetry": "Bu (⊥ b)", "relative_intensity": 5, "raman_active": false, "kinetic_energy": "O 70%, S 30%", "motion": "stretches S–O antisymmetrically"}, {"frequency_cm-1": 1199, "symmetry": "Bg", "relative_intensity": null, "raman_active": true, "kinetic_energy": "O 69%, S 31%", "motion": "stretches S–O antisymmetrically"}, {"frequency_cm-1": 1317, "symmetry": "Bu (⊥ b)", "relative_intensity": 16, "raman_active": false, "kinetic_energy": "O 55%, S 45%", "motion": "stretches S–O antisymmetrically"}, {"frequency_cm-1": 1330, "symmetry": "Bg", "relative_intensity": null, "raman_active": true, "kinetic_energy": "O 55%, S 45%", "motion": "stretches S–O antisymmetrically"}, {"frequency_cm-1": 1337, "symmetry": "Ag", "relative_intensity": null, "raman_active": true, "kinetic_energy": "O 55%, S 45%", "motion": "stretches S–O antisymmetrically"}, {"frequency_cm-1": 1338, "symmetry": "Au (∥ b)", "relative_intensity": 12, "raman_active": false, "kinetic_energy": "O 55%, S 45%", "motion": "stretches S–O antisymmetrically"}, {"frequency_cm-1": 1354, "symmetry": "Ag", "relative_intensity": null, "raman_active": true, "kinetic_energy": "O 55%, S 45%", "motion": "stretches S–O antisymmetrically"}, {"frequency_cm-1": 1355, "symmetry": "Au (∥ b)", "relative_intensity": 12, "raman_active": false, "kinetic_energy": "O 55%, S 45%", "motion": "stretches S–O antisymmetrically"}, {"frequency_cm-1": 1361, "symmetry": "Bg", "relative_intensity": null, "raman_active": true, "kinetic_energy": "O 55%, S 45%", "motion": "stretches S–O antisymmetrically"}, {"frequency_cm-1": 1363, "symmetry": "Ag", "relative_intensity": null, "raman_active": true, "kinetic_energy": "O 55%, S 45%", "motion": "stretches S–O antisymmetrically"}, {"frequency_cm-1": 1364, "symmetry": "Bu (⊥ b)", "relative_intensity": 2, "raman_active": false, "kinetic_energy": "O 55%, S 45%", "motion": "stretches S–O antisymmetrically"}, {"frequency_cm-1": 1367, "symmetry": "Bg", "relative_intensity": null, "raman_active": true, "kinetic_energy": "O 55%, S 45%", "motion": "stretches S–O antisymmetrically"}, {"frequency_cm-1": 1380, "symmetry": "Bu (⊥ b)", "relative_intensity": 6, "raman_active": false, "kinetic_energy": "O 54%, S 46%", "motion": "stretches S–O antisymmetrically"}, {"frequency_cm-1": 1388, "symmetry": "Au (∥ b)", "relative_intensity": 4, "raman_active": false, "kinetic_energy": "O 54%, S 46%", "motion": "stretches S–O antisymmetrically"}]}, "ground_state": {"method": "r²SCAN+rVV10", "program": "dft", "energy_above_hull_meV_per_atom": 0, "magnetic_order": "none"}, "notes_on_the_results": {"notes": ["The Born charges, as means over directions and each element's atoms, are 3.41 for As, 3.71 for S and −1.50 for O. A line's dipole needn't follow from the mean Born charges, since their principal values run from 2.30 to 4.18 for As, from 2.40 to 5.04 for S and from −3.75 to −0.58 for O.", "The lowest vibration at Γ, at 19 cm⁻¹, is too near zero to tell whether the crystal would distort."]}, "run_times": {"this_property": ["r²SCAN+rVV10 finite-difference Γ-point phonons with their ground state (68 atoms, 12 k-points): 51 min on 16 vCPUs (Intel Xeon).", "r²SCAN DFPT permittivity and Born charges with their ground state (68 atoms, 12 k-points, further k-points of its own for the field's response): 1.8 min on 16 vCPUs (Intel Xeon).", "Together these used 14 vCPU-hours."]}}